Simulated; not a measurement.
{"formula": "Zn2Ni3O8", "space_group": "P6_3mc", "property": "surface energy and band edges", "of": {"face": "(1 0 -1 0)", "termination": "half a plane of O, with O at 0.18 Å beneath it as cut"}, "method": {"name": "r²SCAN+U (U = 2.4 eV on Ni) on a slab, with HSE06 for the band edges that are marked so", "program": "dft", "known_error": "In our tests on ten faces, ionisation energies were on average 0.4 eV off in HSE06 and 0.8 in r²SCAN, and up to 1.1 and 1.7 too low (MgO), and seven faces' affinities 0.3 and 0.4 eV off on average, and up to 0.9 and 1.2; the surface energy is untested. No slab in those tests had a U."}, "notes": ["The slab has no spin, so any moment that Ni would take up at the face is left out.", "The band edges given are the crystal's own.", "The surface stress is rough: in our test on one face of a metal, it went from 0.8 to 1.9 N/m with the mesh and the thickness.", "The cut leaves half of one plane on each side, and a face that ends in a whole plane can have very different values.", "The cut breaks 11.7 Ni–O (1.84 to 1.86 Å) and 3.9 Zn–O (1.89 Å) bonds per nm², for the two new faces together.", "With a U, the d or f electrons at a face may have several states, and no other was sought.", "The slab is bare and stoichiometric. A learned potential (PET-OMat) chose its cut and starting positions, from which r²SCAN+U relaxed it, with its middle held. A reconstruction may have been missed.", "The remaining notes are on the crystal's structure and ground state.", "In a compound of low-spin Fe, Co or Ni without moments, the gap in r²SCAN+U can be too wide as well as too narrow."], "caution": "Some of these results are doubtful; see the notes after them.", "structure": {"cell": {"a": 5.658, "c": 9.08}, "sites": [["Zn", "2b", "1/3", "2/3", 0], ["Zn", "2b", "1/3", "2/3", 0.384], ["Ni", "6c", 0.1647, 0.8353, 0.6728], ["O", "2a", 0, 0, 0.0706], ["O", "2b", "1/3", "2/3", 0.7782], ["O", "6c", 0.1554, 0.8446, 0.2786], ["O", "6c", 0.4813, 0.5187, 0.5554]], "relaxed_in": "r²SCAN+U (U = 2.4 eV on Ni)", "starting_structure": "a calculated one from the Alexandria database", "slab": {"atoms": 130, "thickness_A": 24.5, "surface_cell": {"a": 5.66, "b": 9.08, "gamma": 90.0}}}, "values": {"surface_energy_J_per_m2": 1.72, "ionisation_energy_eV": 7.11, "electron_affinity_eV": 6.49, "ionisation_energy_hse06_eV": 7.93, "electron_affinity_hse06_eV": 6.09, "work_function_eV": 6.76, "gap_at_face_eV": 0.0, "tensile_surface_stress_averaged_over_directions_N_per_m": 1.3, "outer_atoms_move_out_from_slab_middle_A": {"O": -0.09}}, "ground_state": {"method": "r²SCAN+U", "program": "dft", "energy_above_hull_meV_per_atom": 104, "magnetic_order": "none"}, "notes_on_the_results": {"notes": ["Relaxing forms new Zn–O bonds of 2.00 Å in place of severed ones.", "It moves Zn atoms by up to 1.2 Å, so the values are of a face that has rearranged, and may no longer end as it was cut.", "The face has states of its own at the Fermi level. Moments or a larger reconstruction could open a gap and lower the energy.", "The band edges in HSE06 rest on its gap for the crystal, of 1.84 eV. If this gap lies between the filled and the empty d levels of Ni, HSE06 may overstate it, since in pyrite it sets such levels over 1 eV farther apart than GW does (Zhang and Jiang, 2021, Front. Chem. 9, 747972).", "HSE06 was run on a mesh that is coarse for a slab with no gap, so its band edges are less sure.", "Another cut of this face gives 2.0 J/m².", "The remaining notes are on the crystal's structure and ground state.", "Another structure of this formula, one from the Materials Project in space group C2/m, lies 22 meV per atom below the crystal."]}, "run_times": {"this_property": ["The learned potential PET-OMat, first guess at the structure, which DFT may not use (26 atoms): 10 s on 4 vCPUs (AMD EPYC).", "The learned potential PET-OMat, screening and relaxations of candidate slabs, 8 runs: from 10 s (at most 128 atoms) to 5.7 min (at most 200 atoms, 5 faces) on 16 vCPUs, summing to 21 min.", "r²SCAN+U single point, 28 runs: from 19 s (26 atoms, 800 k-points) to 22 min (156 atoms, 40 k-points, cell with vacuum) on 16 vCPUs, summing to 2.4 h.", "r²SCAN+U single point, 3 runs (26 atoms): from 36 s (100 k-points) to 3.0 min (165 k-points) on 4 vCPUs (Intel Xeon), summing to 5.8 min.", "r²SCAN+U single point, 2 runs (234 atoms, 30 k-points, cell with vacuum): 16 min each on 32 vCPUs (Intel Xeon).", "r²SCAN+U relaxation in a fixed cell, 6 runs (cell with vacuum): from 66 s (78 atoms, 12 k-points, 12 steps) to 4.8 min (130 atoms, 28 k-points, 4 steps) on 16 vCPUs, summing to 16 min.", "r²SCAN+U single point with band energies, 2 runs (130 atoms, 60 k-points, bands at 18 k-points, cell with vacuum): 5.1 to 8.2 min each on 16 vCPUs.", "r²SCAN+U single point with band energies, 2 runs (26 atoms, bands at 1 k-point): 28 s (75 k-points) and 37 s (100 k-points) on 4 vCPUs (Intel Xeon).", "HSE06 single point with band energies (26 atoms, 75 k-points, bands at 1 k-point): 32 s on 16 vCPUs (AMD EPYC).", "HSE06 single point, 2 runs (78 atoms, 12 k-points, cell with vacuum): 4.2 to 4.4 min each on 16 vCPUs (AMD EPYC).", "Together these used 71 vCPU-hours.", "These runs were for 10 cuts of its faces together."]}}